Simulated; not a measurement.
{"formula": "RbKTcF6", "space_group": "P-31c", "property": "refractive index and optical absorption", "method": {"name": "r²SCAN by independent particles, moved to HSE06's gap, without excitons, local fields, phonons or spin–orbit coupling", "program": "dft", "known_error": "We have no test on magnets, and in our tests on 54 other crystals with direct gaps over 1.2 eV, it missed the refractive index measured below the gap by 3% on average."}, "notes": ["In a magnet one shift for all transitions is crude, and those within an ion's own shell, which colour many such crystals, are missing.", "The onsets share the error of HSE06's gap. In our one test on a magnet of a 4d or 5d metal HSE06's gap was about 2 eV wider than the measured one, and in 44 magnetic insulators of 3d metals it missed by 0.7 eV on average.", "Coordinates of k are in the reciprocal axes of the conventional cell.", "The remaining notes are on the crystal's structure and ground state.", "r²SCAN can choose the wrong magnetic order, or give one to a crystal that really has none."], "caution": "The crystal's structure or ground state is in some doubt; see the notes after the results.", "values": {"refractive_index_at_long_wavelengths": 1.49, "electronic_permittivity": 2.21, "refractive_index_at_589_nm": 1.5, "refractive_index_at_589_nm_by_polarisation": {"across c": 1.5, "along c": 1.49}, "birefringence_at_long_wavelengths": 0.016, "birefringence_at_589_nm": 0.017, "abbe_number": 62, "onset_of_direct_absorption_at_1_per_μm_eV": 5.94, "onset_above_band_gap_eV": 1.5, "onset_of_direct_absorption_at_10_per_μm_eV": 7.15, "direct_absorption_at_589_nm_per_μm": 0, "efficiency_of_an_ideal_solar_cell_0.5_μm_thick_by_direct_absorption_percent": 0.0}, "structure": {"cell": {"a": 6.587, "c": 8.455}, "sites": [["Rb", "2c", "1/3", "2/3", 0.25], ["K", "2b", 0, 0, 0], ["Tc", "2d", "2/3", "1/3", 0.25], ["F", "12i", 0.0951, 0.4164, 0.6209]], "relaxed_in": "r²SCAN", "starting_structure": "a calculated one from the Alexandria database"}, "ground_state": {"method": "r²SCAN", "program": "dft", "energy_above_hull_meV_per_atom": 45, "magnetic_order": "ferromagnetic", "kind_of_order_is_decided_in_this_method": false}, "notes_on_the_results": {"notes": ["Every transition is moved up by 1.63 eV, which makes the least direct gap 5.81 eV, as in HSE06. The band gap in HSE06 is 4.44 eV, and without a phonon or the flip of a spin nothing is absorbed between the two.", "The transition across r²SCAN's least direct gap, at a point near k = (0.66, −0.33, 0.3), is forbidden or nearly so: its Kane energy 2|p|²/m is under 0.01 eV. The first transition at that point whose mean Kane energy is 1 eV or more lies 1.88 eV higher.", "The polarisations' onsets lie close together: their spread, from where one reaches 1 per μm to where all do, is 0.01 eV.", "Up to 13 eV, the mean ε₂, smoothed by 0.1 eV, has 6 peaks, of which the lowest in energy and the most prominent are 0.39 at 7.2 eV, 3.3 at 7.9 eV, 5.2 at 10.3 eV and 3.9 at 11.1 eV.", "The remaining notes are on the crystal's structure and ground state.", "The magnetic order is undecided, since the lowest states are too close to rank with confidence.", "The gap depends on the order: in r²SCAN and on the same k-points, another state, with opposed spins and no net moment, has a gap that is 0.07 eV wider.", "Without a U, the gap in r²SCAN of a compound with moments on an open d shell can be several times too narrow."]}, "run_times": {"this_property": ["HSE06 single point with band energies (18 atoms, 24 k-points, bands at 1 k-point, spin-polarised): 52 s on 16 vCPUs (Intel Xeon).", "r²SCAN single point with independent-particle optics (18 atoms, 150 k-points, 75-point k-mesh for the optics, 152 bands, k·p interpolation between the k-points, spin-polarised): 45 s on 16 vCPUs (Intel Xeon).", "r²SCAN single point with independent-particle optics (18 atoms, 150 k-points, 1 k-point for the optics, 45 empty bands, spin-polarised): 38 s on 16 vCPUs (Intel Xeon).", "Together these used 36 vCPU-minutes."]}}